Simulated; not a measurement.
{"formula": "CsIO3", "space_group": "R3m", "property": "an insulator's band gap by Slater's half-occupation idea, a semilocal stand-in for GW", "method": {"name": "the DFT-1/2 method, starting from the crystal as relaxed in r²SCAN", "program": "VASP 6.6.1; Quantum ESPRESSO 7.5 for the free atoms' tabulated potentials", "run_in": "PBEsol-1/2", "in_general": "Ferreira, Marques and Teles's method (2008) adds to PBEsol the change in an atom's potential on losing half an electron, cut off to give the widest gap. It is self-consistent, without spin–orbit coupling. Against Tran and Blaha's measured gaps (2017), ours average 0.3 eV too wide for 32 semiconductors (at worst 1.0), and too narrow for five wide-gap oxides (0.5), seven wide-gap halides (1.0), and copper(I) oxide and halides (0.9). Quantum ESPRESSO's atomic code gives that change in the potential, and VASP the levels. Our own scripts trim the change, add it to the PAW data, choose the shells and radii, and find the band edges.", "caveats": ["Its base functional and its rule for d shells were kept here partly because the alternatives overshot measured gaps further, and this crystal may have been among those compared."]}, "caution": "Some of these results are doubtful; see the notes after them.", "values": {"band_gap_in_PBEsol-1/2_in_eV": 4.24, "excess_of_the_least_direct_gap_over_the_band_gap_in_PBEsol-1/2_in_eV": 0}, "structure": {"cell": {"a": 6.632, "c": 8.122}, "sites": [["Cs", "3a", 0, 0, 0], ["I", "3a", 0, 0, 0.4823], ["O", "9b", 0.1399, 0.8601, 0.3787]], "relaxed_in": "r²SCAN", "starting_structure": "a calculated one from the Open Quantum Materials Database"}, "notes_on_the_results": {"notes": ["Band gap in PBEsol-1/2, by VASP, on the structure that r²SCAN gave: 4.24 eV, direct, at the zone-boundary point k = (0, 1, 0.5). Here k is in the reciprocal axes of the conventional cell.", "In plain PBEsol, the valence top's projection on the atoms' orbitals is 68% O p and 20% I p. Half an electron was taken from O 2p.", "The radius was scanned on a coarser k-mesh, where plain PBEsol gives a gap of 3.09 eV. With O 2p's potential cut off at 1.24, 1.45 and 1.70 Å, the gap is 4.19, 4.22 and 3.93 eV, so 1.36 Å was taken, at the peak of a curve through those.", "With the correction, I 5p holds 20% of the top on that mesh, short of the quarter from which a shell is corrected. Correcting it too, with a quarter of an electron from each bonded shell, would give 3.65 eV there, in place of 4.24. That threshold is only a convention, and a like crystal may fall on its other side.", "With the correction, the projection is 65% O p and 20% I p at the valence top, and 49% I p, 26% O p and 13% I d at the conduction bottom.", "Band gap in r²SCAN itself, by our DFT code in the ground state: 3.51 eV, direct, at the zone-boundary point k = (0, 1, 0.5)."]}, "run_times": {"this_calculation": ["VASP, PBEsol-1/2 ground state and band-edge search, with the coarser runs that choose the correction (5 atoms, 108 k-points): 80 s on 16 vCPUs (AMD EPYC)."]}}